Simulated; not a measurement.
{"formula": "ScZr2Sb2", "space_group": "P4/mbm", "property": "electric field gradients and quadrupole couplings", "method": {"name": "r²SCAN", "program": "dft", "known_error": "In our tests on 74 crystals, 83 quadrupole couplings of various elements lay typically 10% from the measured ones, and within 25% four times in five, though small ones can be far off."}, "notes": ["The gradients are for atoms at rest. Vzz is the tensor's principal value of largest size. A coupling is the size of eQVzz/h, for the isotope's tabulated quadrupole moment Q (Stone, IAEA, INDC(NDS)-0833, 2021).", "Spin–orbit coupling is left out, which can move the gradients at and beside Sb. In our tests it moved some heavy elements' by next to nothing, and Bi's in Bi₂Se₃ by over half."], "caution": "Some of these results are doubtful; see the notes after them.", "values": {"sites": {"Sc": {"Vzz_1e21_V_per_m2": -1.98, "asymmetry": 0.0, "isotope": "45Sc", "quadrupole_coupling_size_MHz": 10.5, "highest_NQR_line_MHz": 2.26}, "Zr": {"Vzz_1e21_V_per_m2": -5.86, "asymmetry": 0.1, "isotope": "91Zr", "quadrupole_coupling_size_MHz": 25.0, "highest_NQR_line_MHz": 7.47}, "Sb": {"Vzz_1e21_V_per_m2": 4.68, "asymmetry": 0.4, "Vzz_axis": "at right angles to c (towards a neighbouring Sb)", "isotope": "121Sb", "quadrupole_coupling_size_MHz": 61.4, "highest_NQR_line_MHz": 17.9}}}, "structure": {"cell": {"a": 7.75, "c": 3.83}, "sites": [["Sc", "2a", 0, 0, 0], ["Zr", "4h", 0.1496, 0.6496, 0.5], ["Sb", "4g", 0.3522, 0.8522, 0]], "relaxed_in": "r²SCAN", "starting_structure": "a calculated one from the Alexandria database"}, "ground_state": {"method": "r²SCAN", "program": "dft", "energy_above_hull_meV_per_atom": 83, "magnetic_order": "none"}, "notes_on_the_results": {"notes": ["By Löwdin's projections, Sb's p orbital along the axis of Vzz holds 1.20 electrons, and the two across it 1.29 each on average. These counts move charge from anions to cations, so they compare only between sites with like neighbours, and to about 0.03 electron. In our tests an imbalance of under 0.2 electron followed the gradient poorly.", "At Sc and Zr, a coarser mesh of k-points may change the gradient by up to a quarter, or by 0.04 × 10²¹ V/m² where it is small."]}, "run_times": {"this_property": ["r²SCAN single point with electric field gradients (10 atoms, 1,782 k-points): 11 s on 16 vCPUs (AMD EPYC).", "r²SCAN single point with electric field gradients (10 atoms, 792 k-points): 30 s on 4 vCPUs (AMD EPYC).", "r²SCAN single point (10 atoms, 400 k-points): 28 s on 4 vCPUs (AMD EPYC).", "Together these used 6.8 vCPU-minutes."]}}